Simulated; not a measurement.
{"formula": "NaBN2H6", "space_group": "P2_1/c", "property": "Seebeck coefficient against doping and temperature", "of": {"carriers": "electrons"}, "method": {"name": "Boltzmann equation at a constant relaxation time, on r²SCAN's bands with spin–orbit coupling", "program": "The DFT code and BoltzTraP2 26.3.1", "known_error": "In our only tests with gaps over 1 eV in r²SCAN, on three oxides and TiCoSb, whose gaps reach 2.2 eV, it fell short of all 14 measured coefficients, typically by a third. Our checks add no k-points between the lines that a note describes, so a value can occasionally be off by several times what they show, above all where many bands cross near an edge, as in a supercell."}, "notes": ["Each mass is that of one parabolic band with as many electrons and the same conductivity or Seebeck coefficient.", "The values without an axis are for grains of all orientations side by side. In so low a symmetry the axes are the conductivity's principal ones, which are found anew at each doping and temperature.", "While one sign of carrier conducts, the coefficient depends on how the relaxation time changes with energy, and not on its length. The second set of values has scattering in proportion to the density of states, which in doped crystals missed measurements by more, nearly always falling short, and sometimes had the wrong sign.", "The highest power factor is sought among the dopings of 10¹⁷ to 10²¹ per cm³ that give the coefficient the carriers' own sign, and leave the Fermi level within 0.5 eV of the gap.", "Doping only moves the Fermi level in the static crystal's bands, which is crude at 10²¹ per cm³. Phonon drag and polarons are left out, and whether the crystal can be so doped or so heated isn't calculated.", "The remaining notes are on the crystal's structure and ground state.", "The gap in r²SCAN is typically 20 to 30% too narrow, by our tests."], "structure": {"cell": {"a": 5.032, "b": 7.804, "c": 10.152, "beta": 116.59}, "sites": [["Na", "4e", 0.1423, 0.0921, 0.3278], ["B", "4e", 0.1556, 0.737, 0.9589], ["N", "4e", 0.0693, 0.6936, 0.5756], ["N", "4e", 0.3103, 0.6005, 0.692], ["H", "4e", 0.0652, 0.1775, 0.6453], ["H", "4e", 0.0989, 0.1074, 0.9686], ["H", "4e", 0.2671, 0.6498, 0.4117], ["H", "4e", 0.3427, 0.6228, 0.0126], ["H", "4e", 0.4298, 0.6872, 0.7713], ["H", "4e", 0.452, 0.5575, 0.652]], "relaxed_in": "r²SCAN", "starting_structure": "a measured one from the Crystallography Open Database"}, "values": {"net_doping_per_cm3": [1e+18, 1e+19, 1e+20, 1e+21], "seebeck_coefficient_microvolt_per_K": {"300 K": [-597, -400, -211, -67], "600 K": [-688, -490, -295, -118], "900 K": [-736, -538, -341, -153]}, "seebeck_coefficient_with_scattering_by_density_of_states_microvolt_per_K": {"300 K": [-542, -345, -159, -43], "600 K": [-638, -440, -247, -94], "900 K": [-696, -498, -303, -130]}, "seebeck_coefficient_by_axis_microvolt_per_K": {"best conducting": {"300 K": [-607, -409, -221, -79], "600 K": [-705, -507, -312, -135], "900 K": [-754, -556, -359, -169]}, "second": {"300 K": [-592, -395, -206, -63], "600 K": [-683, -485, -290, -115], "900 K": [-731, -533, -336, -149]}, "third": {"300 K": [-590, -393, -202, -51], "600 K": [-667, -469, -272, -85], "900 K": [-706, -507, -310, -118]}}, "conductivity_over_relaxation_time_1e18_per_ohm_m_s": {"300 K": [0.02, 0.19, 1.9, 16], "600 K": [0.017, 0.17, 1.7, 15], "900 K": [0.016, 0.16, 1.6, 14]}, "conductivity_over_relaxation_time_by_axis_1e18_per_ohm_m_s": {"best conducting": {"300 K": [0.023, 0.23, 2.2, 22], "600 K": [0.022, 0.22, 2.2, 22], "900 K": [0.022, 0.22, 2.2, 22]}, "second": {"300 K": [0.019, 0.19, 1.9, 15], "600 K": [0.016, 0.16, 1.6, 14], "900 K": [0.015, 0.15, 1.4, 13]}, "third": {"300 K": [0.017, 0.17, 1.6, 12], "600 K": [0.013, 0.13, 1.3, 9.7], "900 K": [0.011, 0.11, 1.0, 8.3]}}, "fermi_level_above_the_conduction_band_bottom_eV": {"300 K": [-0.11, -0.05, 0.01, 0.14], "600 K": [-0.29, -0.17, -0.04, 0.13], "900 K": [-0.48, -0.3, -0.12, 0.1]}, "conductivity_mass_in_electron_masses": {"300 K": [1.4, 1.4, 1.5, 1.7], "600 K": [1.6, 1.6, 1.6, 1.9], "900 K": [1.8, 1.8, 1.8, 2.0]}, "seebeck_mass_in_electron_masses": {"300 K": [2.2, 2.2, 2.3, 2.3], "600 K": [2.3, 2.3, 2.3, 2.2], "900 K": [2.2, 2.2, 2.2, 2.1]}, "highest_power_factor_over_relaxation_time_1e10_W_per_m_K2_s": {"300 K": 9.8, "600 K": 23, "900 K": 34}, "doping_at_that_power_factor_per_cm3": {"300 K": 3e+20, "600 K": 6e+20, "900 K": 9e+20}, "seebeck_coefficient_at_that_power_factor_microvolt_per_K": {"300 K": -137, "600 K": -156, "900 K": -165}, "gap_of_these_bands_eV": 4.88}, "ground_state": {"method": "r²SCAN", "program": "dft", "energy_above_hull_meV_per_atom": 218, "magnetic_order": "none"}, "notes_on_the_results": {"notes": ["The bands have a gap of 4.88 eV, against a gap of 4.88 eV without spin–orbit coupling.", "Within 0.3 eV of their bottom, the conduction bands have minima at a point near k = (0.26, 0, −0.43) (2 valleys). Here k is in the reciprocal axes of the conventional cell. Valleys with a barrier of under 15 meV between them count as one. Where two bands cross, the interpolation can make the crossing look like a valley.", "The sums count the calculated bands' states within 1.2 eV of the band edges, with BoltzTraP2's limit on the Fermi function's argument (fd._FD_XMAX) set to 60. For the second set, our script finds the mean squared velocity at each energy in bins of 0.005 meV, on up to eight randomly shifted k-meshes.", "BoltzTraP2 interpolated the bands from 881 k-points that symmetry leaves distinct, and misses further points near the edges by about 1 meV. The crystal's lattice planes lie up to 9.1 Å apart, so each k-point near a band edge was put on a line of 16 across the zone, at right angles to those planes. As a check, the sums were repeated with lines of half as many, and with a Fourier series that is smoother from one line to the next, each time with other random shifts. That changes the given tables of Seebeck coefficients and conductivities by 3% or less, with a coefficient's size taken as at least 86 μV/K and at most 500."]}, "run_times": {"this_property": ["r²SCAN+SOC single point with band energies, 2 runs (40 atoms, 36 k-points): 21 s (bands at 38 k-points) and 61 s (bands at 170 k-points) on 16 vCPUs (AMD EPYC).", "r²SCAN+SOC single point with band energies, 3 runs (40 atoms, 36 k-points, bands at 237 k-points): 74 s to 2.4 min each on 16 vCPUs (Intel Xeon), summing to 5.8 min.", "BoltzTraP2, band interpolation and Boltzmann transport, 3 runs (40 atoms, 13 bands): from 9 s (445 irreducible k-points) to 14 s (881 irreducible k-points) on 4 vCPUs (AMD EPYC), summing to 35 s.", "BoltzTraP2, band interpolation and search for valleys (40 atoms, 13 bands, 176 irreducible k-points): 2 s on 4 vCPUs (Intel Xeon).", "Together these used 1.9 vCPU-hours."]}}